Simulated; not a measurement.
{"formula": "SrMg2InSn", "space_group": "I4mm", "property": "electric field gradients and quadrupole couplings", "method": {"name": "r²SCAN", "program": "dft", "known_error": "In our tests on 74 crystals, 83 quadrupole couplings of various elements lay typically 10% from the measured ones, and within 25% four times in five, though small ones can be far off."}, "notes": ["The gradients are for atoms at rest. Vzz is the tensor's principal value of largest size. A coupling is the size of eQVzz/h, for the isotope's tabulated quadrupole moment Q (Stone, IAEA, INDC(NDS)-0833, 2021).", "Spin–orbit coupling is left out, which can move the gradients at and beside In and Sn. In our tests it moved some heavy elements' by next to nothing, and Bi's in Bi₂Se₃ by over half."], "caution": "Some of these results are doubtful; see the notes after them.", "values": {"sites": {"Sr": {"Vzz_1e21_V_per_m2": 1.82, "asymmetry": 0.0, "isotope": "87Sr", "quadrupole_coupling_size_MHz": 13.5, "highest_NQR_line_MHz": 2.24}, "Mg": {"Vzz_1e21_V_per_m2": -0.66, "asymmetry": 0.18, "isotope": "25Mg", "quadrupole_coupling_size_MHz": 3.19, "highest_NQR_line_MHz": 0.952}, "In": {"Vzz_1e21_V_per_m2": 0.76, "asymmetry": 0.0, "Vzz_axis": "along c (towards a neighbouring Sn)", "isotope": "115In", "quadrupole_coupling_size_MHz": 14.2, "highest_NQR_line_MHz": 2.37}, "Sn": {"Vzz_1e21_V_per_m2": 7.25, "asymmetry": 0.0}}}, "structure": {"cell": {"a": 4.709, "c": 12.603}, "sites": [["Sr", "2a", 0, 0, 0], ["Mg", "4b", 0, 0.5, 0.2474], ["In", "2a", 0, 0, 0.3843], ["Sn", "2a", 0, 0, 0.6094]], "relaxed_in": "r²SCAN", "starting_structure": "a calculated one from the Open Quantum Materials Database"}, "ground_state": {"method": "r²SCAN", "program": "dft", "energy_above_hull_meV_per_atom": 0, "magnetic_order": "none"}, "notes_on_the_results": {"notes": ["At In, a coarser mesh of k-points changes the gradient by 12%.", "By Löwdin's projections, In's p orbital along the axis of Vzz holds 0.92 electrons, and the two across it 1.07 each on average. These counts move charge from anions to cations, so they compare only between sites with like neighbours, and to about 0.03 electron. In our tests an imbalance of under 0.2 electron followed the gradient poorly.", "At Sr, Mg and Sn, a coarser mesh of k-points may change the gradient by up to a quarter, or by 0.04 × 10²¹ V/m² where it is small."]}, "run_times": {"this_property": ["r²SCAN single point with electric field gradients (5 atoms, 3,087 k-points): 11 s on 16 vCPUs (AMD EPYC).", "r²SCAN single point with electric field gradients (5 atoms, 1,600 k-points): 24 s on 4 vCPUs (AMD EPYC).", "r²SCAN single point (5 atoms, 800 k-points): 21 s on 4 vCPUs (AMD EPYC).", "Together these used 5.9 vCPU-minutes."]}}